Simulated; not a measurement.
{"material": "amorphous Al₀.₉Mg₀.₁O₁.₄₅ on monolayer MoSe₂", "family": "amorphous insulators on monolayer channels", "design": {"channel": "MoSe2", "host": "Al", "guest": "Mg", "share": 0.1, "nitrogen": 0}, "what": "one cell of amorphous Al₀.₉Mg₀.₁O₁.₄₅", "formula": "Al46Mg5O74", "method": "Quenched from the melt with the learned potential PET-MAD, which also gave the vibrations, and relaxed with its cell in r²SCAN (our DFT code). The gap with vibrations is from one snapshot, so its difference from the gap at rest is noisy. A gap is at Γ. It passes over one filled level for every 20 anions, and up to as many empty ones that are spread over fewer than ten atoms. Our DFT code is version 0.2.0, and VASP is version 6.6.1, in our patched build r10. PET-MAD gives forces in two ways, as the gradient of its energy and by a quicker direct prediction, which needn't agree with it. This cell was quenched with the gradient, and the glasses in the method's own check against measurements with the direct forces. The optical permittivity is from r²SCAN in VASP.", "check_against_measurements": {"summary": "This method failed its check, against 20 barriers for holes by photoemission on MoS₂ and WS₂ of one or more layers. A change of insulator was 1.31 eV off (root mean square), where 0.5 was allowed and predicting no change gives 1.28. The values were 1.0 eV off, and the worst, one each of TiO₂ and ZnO, 2.5 eV. Three changes of channel on silica were 0.95 eV off, against 0.57. Six conduction edges by internal photoemission were from 0.4 eV too low to 1.4 eV too high. These figures are from before hydrogen was tethered to the anions in the melt. The channel's gap, which the barrier for electrons subtracts, is unchecked, as are the density, the permittivity and the bonds.", "properties": {}}, "caveats": ["By our own rule, a cell is partly crystallised if its cations' strongest Bragg peak is over half a perfect crystal's. Glassy ones have 0.15 to 0.4 of it, and some lie between.", "The hybrid's gaps of these glasses can miss those of real films by about 2 eV either way. Silica's is 9.9 eV against a measured 8.9 (Afanas'ev and Stesmans, 2000)."], "quench_ps": 13.8, "partly_crystallised": false, "density_g_cm3": 2.797, "optical_permittivity_zz": 2.612, "gap_ev": {"r2scan": 4.044, "hse06": 5.125, "dielectric_dependent_pbe0": 7.181, "dielectric_dependent_pbe0_with_vibrations": 7.143}, "cations": {"Al": {"anions_around": 4.391, "median_bond_angstrom": 1.8}, "Mg": {"anions_around": 4.6, "median_bond_angstrom": 2.072}}, "largest_force_left_ev_angstrom": 0.012, "structure_from_learned_potential": {"lattice_angstrom": [[11.518, 0.0, 0.0], [0.0, 11.518, 0.0], [0.0, 0.0, 11.518]], "sites_fractional": [["Al", 0.4671, 0.5394, 0.454], ["O", 0.2547, 0.2907, 0.9413], ["O", 0.7128, 0.9116, 0.5506], ["O", 0.3321, 0.4932, 0.5175], ["Al", 0.1885, 0.2281, 0.639], ["Al", 0.6359, 0.6089, 0.9792], ["O", 0.9695, 0.7502, 0.7285], ["Al", 0.3264, 0.3479, 0.4518], ["Al", 0.7266, 0.5068, 0.5135], ["Al", 0.9034, 0.873, 0.7945], ["Al", 0.6432, 0.0207, 0.0347], ["O", 0.9356, 0.0393, 0.4723], ["O", 0.518, 0.724, 0.9297], ["O", 0.5442, 0.0505, 0.1425], ["O", 0.2686, 0.3528, 0.7129], ["Al", 0.0413, 0.5987, 0.1933], ["Al", 0.32, 0.2483, 0.8155], ["O", 0.3936, 0.5743, 0.738], ["Al", 0.8377, 0.922, 0.4675], ["Al", 0.2837, 0.4928, 0.6619], ["O", 0.6721, 0.176, 0.013], ["Al", 0.0294, 0.6022, 0.7545], ["O", 0.1701, 0.5385, 0.1127], ["O", 0.9657, 0.469, 0.1318], ["O", 0.7416, 0.7219, 0.935], ["O", 0.3638, 0.4774, 0.1923], ["O", 0.8794, 0.443, 0.4688], ["Mg", 0.2389, 0.9704, 0.4126], ["O", 0.5092, 0.7994, 0.513], ["O", 0.717, 0.3935, 0.6303], ["Mg", 0.7188, 0.6122, 0.2156], ["O", 0.1445, 0.6878, 0.2854], ["O", 0.182, 0.319, 0.5077], ["Al", 0.8684, 0.7398, 0.0271], ["O", 0.1775, 0.5965, 0.7028], ["O", 0.0919, 0.8863, 0.3639], ["O", 0.3514, 0.912, 0.9431], ["O", 0.1818, 0.8666, 0.1144], ["O", 0.2544, 0.0927, 0.0958], ["Al", 0.9955, 0.9986, 0.3228], ["Al", 0.4386, 0.608, 0.1921], ["O", 0.0389, 0.6294, 0.5106], ["O", 0.4756, 0.3987, 0.3905], ["Al", 0.6516, 0.7713, 0.5735], ["Al", 0.644, 0.8087, 0.8524], ["Al", 0.7411, 0.8768, 0.2221], ["Mg", 0.5622, 0.2488, 0.4447], ["Al", 0.4492, 0.9992, 0.8605], ["Al", 0.2855, 0.6854, 0.7689], ["Al", 0.3803, 0.7626, 0.9876], ["O", 0.1089, 0.2853, 0.163], ["O", 0.0454, 0.5498, 0.8889], ["O", 0.9803, 0.2579, 0.365], ["O", 0.9233, 0.8023, 0.4947], ["O", 0.4011, 0.2222, 0.4964], ["O", 0.5949, 0.1582, 0.5906], ["Al", 0.4178, 0.8788, 0.6122], ["O", 0.9611, 0.0032, 0.7295], ["O", 0.4336, 0.2686, 0.1102], ["Al", 0.8705, 0.29, 0.4676], ["Al", 0.3347, 0.1982, 0.0245], ["O", 0.694, 0.5007, 0.352], ["O", 0.4159, 0.1438, 0.9004], ["O", 0.757, 0.5401, 0.0556], ["O", 0.7716, 0.9719, 0.0969], ["Al", 0.9843, 0.1006, 0.609], ["Al", 0.1289, 0.6171, 0.9898], ["O", 0.631, 0.5332, 0.8361], ["Al", 0.9836, 0.3497, 0.2293], ["Al", 0.2091, 0.4214, 0.2056], ["O", 0.367, 0.9913, 0.5237], ["O", 0.3609, 0.725, 0.1352], ["O", 0.4634, 0.6453, 0.3424], ["O", 0.1449, 0.0972, 0.3197], ["Al", 0.9937, 0.5253, 0.4121], ["O", 0.0089, 0.6877, 0.0667], ["Al", 0.129, 0.1346, 0.1709], ["O", 0.5683, 0.5527, 0.5677], ["Al", 0.5671, 0.1969, 0.1256], ["Al", 0.7186, 0.2418, 0.644], ["O", 0.5868, 0.2901, 0.245], ["Al", 0.434, 0.3523, 0.243], ["Mg", 0.7848, 0.4665, 0.7811], ["O", 0.3393, 0.8553, 0.3287], ["O", 0.9984, 0.0475, 0.1651], ["Al", 0.9096, 0.6825, 0.5928], ["O", 0.1252, 0.1189, 0.541], ["Al", 0.2429, 0.7897, 0.2262], ["Al", 0.1202, 0.2127, 0.4161], ["O", 0.256, 0.6901, 0.9202], ["Al", 0.5459, 0.592, 0.7229], ["O", 0.5685, 0.5974, 0.1219], ["Al", 0.7151, 0.3599, 0.2927], ["O", 0.6133, 0.8376, 0.2919], ["O", 0.0853, 0.4529, 0.3109], ["O", 0.9041, 0.1201, 0.9396], ["O", 0.8245, 0.3288, 0.1896], ["Al", 0.0243, 0.0991, 0.8382], ["O", 0.7298, 0.2707, 0.4159], ["O", 0.904, 0.5493, 0.6872], ["Al", 0.4297, 0.1111, 0.5996], ["O", 0.1126, 0.0232, 0.9281], ["O", 0.7951, 0.752, 0.1599], ["O", 0.5864, 0.9497, 0.9135], ["O", 0.4888, 0.9877, 0.7089], ["Al", 0.9171, 0.0003, 0.0401], ["O", 0.3127, 0.1479, 0.6993], ["O", 0.595, 0.7411, 0.7153], ["O", 0.3234, 0.8082, 0.6997], ["Al", 0.4817, 0.804, 0.3581], ["O", 0.8234, 0.3552, 0.918], ["O", 0.2873, 0.3155, 0.3031], ["Al", 0.2201, 0.9637, 0.0121], ["O", 0.7582, 0.6591, 0.547], ["Mg", 0.6689, 0.0151, 0.6924], ["O", 0.754, 0.892, 0.7771], ["O", 0.922, 0.8719, 0.9517], ["Al", 0.0338, 0.7437, 0.3914], ["O", 0.9396, 0.6319, 0.3116], ["Al", 0.8458, 0.4233, 0.0545], ["Al", 0.7805, 0.2099, 0.9094], ["O", 0.8681, 0.2108, 0.5968], ["O", 0.0664, 0.1977, 0.7317], ["O", 0.8467, 0.9349, 0.3145], ["O", 0.7233, 0.1681, 0.7764]]}, "structure_after_r2scan": {"lattice_angstrom": [[11.149, 0.014, 0.273], [0.014, 11.723, 0.074], [0.273, 0.074, 11.576]], "sites_fractional": [["Al", 0.4677, 0.5402, 0.4536], ["O", 0.268, 0.303, 0.9369], ["O", 0.7113, 0.9106, 0.5487], ["O", 0.3268, 0.4981, 0.522], ["Al", 0.1939, 0.2263, 0.6327], ["Al", 0.6331, 0.6082, 0.9771], ["O", 0.9692, 0.7445, 0.73], ["Al", 0.321, 0.3554, 0.4621], ["Al", 0.7266, 0.5053, 0.5132], ["Al", 0.9073, 0.8707, 0.7897], ["Al", 0.6447, 0.0157, 0.0413], ["O", 0.942, 0.0362, 0.4662], ["O", 0.515, 0.7258, 0.9289], ["O", 0.5391, 0.046, 0.1507], ["O", 0.2781, 0.3493, 0.7061], ["Al", 0.0416, 0.6046, 0.1957], ["Al", 0.3259, 0.2489, 0.8106], ["O", 0.3914, 0.5759, 0.7395], ["Al", 0.844, 0.9192, 0.466], ["Al", 0.2826, 0.4928, 0.6688], ["O", 0.6699, 0.1707, 0.0184], ["Al", 0.0192, 0.5995, 0.7639], ["O", 0.1726, 0.5382, 0.1074], ["O", 0.9584, 0.4784, 0.1404], ["O", 0.744, 0.7194, 0.9315], ["O", 0.3611, 0.4739, 0.2025], ["O", 0.8803, 0.4435, 0.4701], ["Mg", 0.2427, 0.9794, 0.4172], ["O", 0.5064, 0.7936, 0.516], ["O", 0.7143, 0.3899, 0.6328], ["Mg", 0.7131, 0.6079, 0.2097], ["O", 0.1489, 0.6875, 0.2833], ["O", 0.1695, 0.3251, 0.514], ["Al", 0.8705, 0.7411, 0.0216], ["O", 0.1721, 0.5923, 0.7134], ["O", 0.103, 0.8846, 0.3553], ["O", 0.3469, 0.9127, 0.9398], ["O", 0.1783, 0.8799, 0.1212], ["O", 0.2516, 0.101, 0.0812], ["Al", 0.0049, 0.9987, 0.3149], ["Al", 0.4261, 0.6111, 0.1955], ["O", 0.0454, 0.6291, 0.5089], ["O", 0.4699, 0.3997, 0.3929], ["Al", 0.6533, 0.7702, 0.5712], ["Al", 0.6438, 0.8065, 0.8523], ["Al", 0.75, 0.871, 0.2225], ["Mg", 0.5597, 0.2498, 0.4485], ["Al", 0.4541, 0.0005, 0.8635], ["Al", 0.2812, 0.6861, 0.7688], ["Al", 0.3727, 0.7654, 0.989], ["O", 0.1134, 0.2937, 0.1585], ["O", 0.0257, 0.549, 0.9003], ["O", 0.9875, 0.2628, 0.3609], ["O", 0.9313, 0.804, 0.5023], ["O", 0.3922, 0.2259, 0.5063], ["O", 0.5924, 0.1583, 0.5929], ["Al", 0.4168, 0.8799, 0.615], ["O", 0.9701, 0.9979, 0.7204], ["O", 0.4311, 0.2662, 0.1186], ["Al", 0.875, 0.2928, 0.4674], ["Al", 0.3419, 0.207, 0.0189], ["O", 0.6921, 0.4968, 0.3499], ["O", 0.423, 0.1457, 0.8959], ["O", 0.7524, 0.5345, 0.0496], ["O", 0.7779, 0.9675, 0.0983], ["Al", 0.9913, 0.0983, 0.5984], ["Al", 0.1246, 0.6134, 0.9884], ["O", 0.6271, 0.5323, 0.8368], ["Al", 0.9812, 0.3554, 0.2297], ["Al", 0.207, 0.4238, 0.2013], ["O", 0.3744, 0.9933, 0.5256], ["O", 0.353, 0.7293, 0.137], ["O", 0.4582, 0.6454, 0.3433], ["O", 0.1471, 0.0998, 0.3105], ["Al", 0.9969, 0.5291, 0.4136], ["O", 0.0127, 0.6929, 0.0693], ["Al", 0.1268, 0.1436, 0.1658], ["O", 0.5676, 0.5488, 0.567], ["Al", 0.5654, 0.189, 0.1366], ["Al", 0.7164, 0.241, 0.6461], ["O", 0.5834, 0.2812, 0.2545], ["Al", 0.4297, 0.3479, 0.2504], ["Mg", 0.7814, 0.4586, 0.7824], ["O", 0.3414, 0.8598, 0.3318], ["O", 0.9979, 0.0545, 0.1602], ["Al", 0.913, 0.68, 0.595], ["O", 0.1404, 0.1201, 0.528], ["Al", 0.2365, 0.805, 0.2339], ["Al", 0.1386, 0.223, 0.4023], ["O", 0.2505, 0.6922, 0.9201], ["Al", 0.548, 0.592, 0.7225], ["O", 0.5604, 0.5995, 0.1202], ["Al", 0.7141, 0.3579, 0.2922], ["O", 0.6182, 0.8352, 0.2977], ["O", 0.0861, 0.4576, 0.3076], ["O", 0.8986, 0.1152, 0.9305], ["O", 0.8255, 0.3252, 0.1845], ["Al", 0.0227, 0.0935, 0.8284], ["O", 0.7316, 0.2746, 0.4172], ["O", 0.9007, 0.5477, 0.6892], ["Al", 0.4297, 0.1097, 0.6025], ["O", 0.0981, 0.0208, 0.9336], ["O", 0.7936, 0.7463, 0.1558], ["O", 0.589, 0.9477, 0.9204], ["O", 0.4901, 0.9822, 0.7119], ["Al", 0.931, 0.9995, 0.0306], ["O", 0.3094, 0.1433, 0.7058], ["O", 0.5978, 0.738, 0.7149], ["O", 0.3119, 0.8087, 0.6972], ["Al", 0.4812, 0.8009, 0.3625], ["O", 0.8256, 0.3512, 0.9183], ["O", 0.2763, 0.3085, 0.3167], ["Al", 0.2159, 0.9699, 0.0123], ["O", 0.7614, 0.6566, 0.5435], ["Mg", 0.6732, 0.0133, 0.6899], ["O", 0.7551, 0.8906, 0.7724], ["O", 0.9248, 0.8697, 0.9445], ["Al", 0.0378, 0.7444, 0.3923], ["O", 0.9386, 0.6365, 0.319], ["Al", 0.8509, 0.4253, 0.0493], ["Al", 0.7774, 0.2093, 0.909], ["O", 0.8694, 0.2063, 0.5914], ["O", 0.0652, 0.1936, 0.7236], ["O", 0.8582, 0.9238, 0.313], ["O", 0.7183, 0.1695, 0.7782]]}, "run_times": ["r²SCAN and HSE06 on the channel in our DFT code, 2 runs (3 to 12 atoms): 10 to 58 s each on 16 vCPUs (AMD EPYC).", "melt and quench of the film with PET-MAD, 16 runs (159 atoms): 2,422 to 4,992 s each on 4 vCPUs (AMD EPYC).", "relaxation of the sheet on the film with PET-MAD and D3, 16 runs (195 atoms): 284 to 959 s each on 4 vCPUs (AMD EPYC, Intel Xeon).", "r²SCAN+rVV10 relaxation of the stack in our DFT code, 16 runs (195 atoms): 62 to 202 s each on 16 vCPUs (AMD EPYC, Intel Xeon).", "melt, quench and vibrations of the glass with PET-MAD, on its energy's gradient, 6 runs (125 atoms): 2,507 to 2,859 s each on 4 vCPUs (Intel Xeon).", "r²SCAN relaxation of the glass in our DFT code, 6 runs (125 atoms): 58 to 301 s each on 16 vCPUs (AMD EPYC, Intel Xeon).", "levels of the glass in our DFT code, once with HSE06 and twice with dielectric-dependent PBE0, 6 runs (125 atoms): 125 to 426 s each on 16 vCPUs (AMD EPYC, Intel Xeon)."]}